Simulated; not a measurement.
{"formula": "TiPtGa", "space_group": "P6_3/mmc", "property": "shifts of the vibrations at Γ with pressure", "method": {"name": "harmonic modes at Γ, from force constants by displacements in r²SCAN, in cells with 2% less and more volume, with the shape and atoms relaxed, in the same magnetic order", "program": "The DFT code, with our own scripts for the modes and their slopes", "known_error": "In our only test on a metal, Sb, the slope was nearly twice the measured one, while in 14 insulators without moments, half of 62 measured slopes, all under 10 cm⁻¹ per GPa, were met within 0.4."}, "notes": ["A Grüneisen parameter is −d ln ν/d ln V, and a slope is that times the frequency over the bulk modulus, both at zero pressure and 0 K.", "In our tests, two codes' Grüneisen parameters differed by up to 0.15 for lines above 170 cm⁻¹, and mostly by up to 0.4 for those from 90 to 150, and none under 90 was compared. For a line near 90 cm⁻¹ that pressure softens fast, they were −5.9 and −4.4.", "In our tests on 20 non-magnetic metals in r²SCAN, 1.5 times the k-points along each axis changed the highest line's Grüneisen parameter by 3% or less in 18, and by 10 and 14% in the other two.", "The magnetic order lowers the symmetry, and so splits some lines. Their means are given.", "The k-points can move a metal's low modes far: in our tests a denser mesh raised one by half in one metal, and made a large imaginary one real in another.", "The values leave out spin–orbit coupling.", "The remaining notes are on the crystal's structure and ground state.", "A real form can lie above another if it is made at high pressure or temperature. DFT can also misrank two forms, as r²SCAN puts rutile above anatase, and hcp Co above bcc."], "caution": "Some of these results are doubtful; see the notes after them.", "structure": {"cell": {"a": 4.365, "c": 5.558}, "sites": [["Ti", "2a", 0, 0, 0], ["Pt", "2c", "1/3", "2/3", 0.25], ["Ga", "2d", "1/3", "2/3", 0.75]], "relaxed_in": "r²SCAN", "starting_structure": "a calculated one from the Materials Project"}, "values": {"highest_mode_slope_cm-1_per_GPa": 2.1, "highest_mode_gruneisen_parameter": 1.21, "least_gruneisen_parameter_of_modes_from_50_cm-1": -0.3, "modes": [{"frequency_cm-1": 87, "symmetry": "E2g", "allowed_in": "Raman", "gruneisen_parameter": 1.8, "slope_cm-1_per_GPa": 1.0, "kinetic_energy_and_motion": "Pt 81%, Ga 19%"}, {"frequency_cm-1": 92, "symmetry": "A2u", "allowed_in": "infrared", "gruneisen_parameter": 7.7, "slope_cm-1_per_GPa": 4.4, "kinetic_energy_and_motion": "Ga 45%, Pt 37%, Ti 18%"}, {"frequency_cm-1": 96, "symmetry": "B1g", "allowed_in": "neither Raman nor infrared", "gruneisen_parameter": -0.3, "slope_cm-1_per_GPa": -0.2, "kinetic_energy_and_motion": "Pt 75%, Ga 25%"}, {"frequency_cm-1": 146, "symmetry": "B1g", "allowed_in": "neither Raman nor infrared", "gruneisen_parameter": 4.2, "slope_cm-1_per_GPa": 3.9, "kinetic_energy_and_motion": "Ga 75%, Pt 25%"}, {"frequency_cm-1": 165, "symmetry": "A2u", "allowed_in": "infrared", "gruneisen_parameter": 2.1, "slope_cm-1_per_GPa": 2.1, "kinetic_energy_and_motion": "Ti 67%, Ga 32%"}, {"frequency_cm-1": 191, "symmetry": "E1u", "allowed_in": "infrared", "gruneisen_parameter": 2.3, "slope_cm-1_per_GPa": 2.8, "kinetic_energy_and_motion": "Ti 57%, Pt 33%"}, {"frequency_cm-1": 204, "symmetry": "E2u", "allowed_in": "neither Raman nor infrared", "gruneisen_parameter": 2.18, "slope_cm-1_per_GPa": 2.8, "kinetic_energy_and_motion": "Ti 100%"}, {"frequency_cm-1": 233, "symmetry": "E2g", "allowed_in": "Raman", "gruneisen_parameter": 1.3, "slope_cm-1_per_GPa": 1.9, "kinetic_energy_and_motion": "Ga 81%, Pt 19%"}, {"frequency_cm-1": 243, "symmetry": "E1u", "allowed_in": "infrared", "gruneisen_parameter": 1.31, "slope_cm-1_per_GPa": 2.0, "kinetic_energy_and_motion": "Ga 67%, Ti 28%"}, {"frequency_cm-1": 276, "symmetry": "B2u", "allowed_in": "neither Raman nor infrared", "gruneisen_parameter": 1.21, "slope_cm-1_per_GPa": 2.1, "kinetic_energy_and_motion": "Ti 100%"}], "bulk_modulus_GPa": 159, "percent_change_of_axes_for_1_percent_of_volume": {"a": 0.18, "c": 0.64}}, "ground_state": {"method": "r²SCAN", "program": "dft", "energy_above_hull_meV_per_atom": 17, "magnetic_order": "antiferromagnetic"}, "notes_on_the_results": {"notes": ["If it's really a metal, free electrons largely hide the infrared lines.", "A separate calculation of its harmonic spectrum, by frozen waves, found no imaginary mode at its own wavevectors.", "The remaining notes are on the crystal's structure and ground state.", "The crystal lies 17 meV per atom above another structure of this formula, one built by analogy with a form of HfPtGa, in space group P-62c.", "DFT often gives a metal weak moments that the real one lacks, so this one's may not be real.", "In its magnetic order, a distortion shifts atoms by up to 0.02 Å, which is averaged out in the structure that is given."]}, "run_times": {"this_property": ["r²SCAN relaxation in a fixed cell, 7 runs (12 atoms, 605 k-points, spin-polarised): from 20 s (1 step) to 44 s (4 steps) on 16 vCPUs (AMD EPYC), summing to 3.7 min.", "r²SCAN finite-difference Γ-point phonons with their ground state, 3 runs (12 atoms, 605 k-points, spin-polarised): 17 to 19 min each on 16 vCPUs (AMD EPYC), summing to 53 min.", "Together these used 15 vCPU-hours."]}}